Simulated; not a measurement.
{"material": "amorphous InGaZnO₄", "defect": "interstitial Cl", "method": "These results are calculated by density functional theory, in the hybrid HSE06 unless a key names another functional. The film is modelled by 6 periodic cells, with no surface, which were chosen from 8 for a low energy and a wide gap. First the learned potential PET-MAD-S 1.6 quenched them from the melt at about 60 K/ps, with springs to keep hot anions from pairing. r²SCAN then aged each by keeping whichever of over 100 local disturbances lowered it, and r²SCAN+rVV10 relaxed it to zero stress. Plain r²SCAN then relaxed its atoms once more. Each site is a random hollow of a cell. The film only relaxes about the defect, and isn't melted or annealed with it, so an impurity that was there during growth may be bonded otherwise. The search can move the defect by a bond or more, and to another place at each charge. Our plane-wave PAW DFT code relaxed each charge at fixed volume and spin, first in r²SCAN (500 eV) from distorted starts and from the neighbouring charges' structures, and then in HSE06 (450 eV) from the best of those, at the k-point (¼, ¼, ¼), with Γ too for the band edges. Spin–orbit coupling and zero-point motion are left out. Charged cells have Kumagai and Oba's correction, and vertical levels that of Gake et al., both in our own code, with the film's dielectric constants from perturbation theory in r²SCAN, at Γ in one to three of its cells.", "known_error": "In our tests, mostly on vacancies, H and main-group guests in oxides and nitrides, a site's thermodynamic level in HSE06 moved by 0.05 eV in VASP at the same structures (root mean square), by 0.2 in a cell four times as large, and by 0.2 with 60% more starts, which moved a mean of six sites by 0.1. Most hardly moved, and a few by 1 eV or more. Those starts moved HSE06's vertical levels by 0.4 eV, and formation energies in both HSE06 and r²SCAN by 0.2, apart from two sites in Si₃N₄. Where we compared them, HSE06's gaps of such cells lay from about 1.5 eV under measured ones (SiO₂ and AlN) to about 1 over (Nb₂O₅), so whether a level near an edge is in a real film's gap isn't settled.", "check_against_measurements": "In HSE06, eleven vertical levels in amorphous oxides were 0.9 eV from measured absorption, photoemission and detrapping energies (root mean square), which misses our bar of 0.6, though an absorption also has the attraction that these leave out. The error in a change was 1.2 eV, against 2.1 for predicting none. HSE06's thermodynamic levels in two silicate glasses failed against redox potentials in melts: under 80% of pairs were in order, and changes were worse than predicting none. A melt compensates each charge and these cells don't, and the errors follow the defect's charge, by about 1 eV for each unit.", "definitions": "A level is the Fermi level at which two relaxed charges are equal in energy, whatever barrier lies between them. A vertical level keeps the atoms of its first charge, and has no attraction between electron and hole. Each method's edges are its own highest filled and lowest empty levels of the same cell with nothing added. They can be tail states, and they and the film's own traps can lie on the miscoordinated atoms that a fast quench leaves. U is the level at which a charge gains an electron less that at which it loses one. It is given only at sites where every carrier is on or beside the defect, so its mean needn't be the difference of the mean levels. A carrier counts as spread if under about half of it lies in a sphere of 15 atoms' volume. So small a cell can't hold a shallow, hydrogen-like state. A state with no unpaired electron is spin-restricted. Each method has its own state of each charge, which is the lowest that it found, except that one with a spread carrier has to be 0.7 eV lower to count, and one with a carrier trapped elsewhere 0.5 eV. Charges that weren't tried can be lower, as the film itself can trap further carriers. A bond is any contact within 0.45 Å of the covalent radii's sum that no third atom bridges at over 80°. Formation energies have the Fermi level at the method's own valence edge, and exchange atoms with Cl₂ molecules. They leave out what the glass itself gained, where undoing the defect shows a gain. An atom's spin or share is that in its Voronoi cell.", "charges_tried": ["+1", "0", "−1"], "site": "5 of 6", "place_angstrom": [10.7, 1.76, 8.66], "the_host_cells_atoms_by_number_of_bonds_in_r2scan": {"Ga": {"4": 8, "5": 6, "6": 1}, "In": {"5": 9, "6": 6}, "O": {"3": 26, "4": 33, "5": 1}, "Zn": {"4": 9, "5": 6}}, "structure_before_relaxing_made_from_the_r2scan_host": {"lattice_angstrom": [[10.6, -0.059, 0.395], [-0.066, 11.175, 0.141], [0.393, 0.138, 10.858]], "positions_angstrom": {"Ga1": [1.38, 1.58, 4.5], "Ga2": [7.53, 7.0, 7.79], "Ga3": [9.62, 3.79, 11.62], "Ga4": [6.83, 8.03, 1.94], "Ga5": [9.24, 5.79, 5.77], "Ga6": [1.79, 3.6, 10.09], "Ga7": [7.7, 9.01, 9.91], "Ga8": [8.9, 9.95, 2.84], "Ga9": [10.63, 9.94, 10.48], "Ga10": [6.16, 10.02, 4.34], "Ga11": [10.18, 0.3, 7.82], "Ga12": [4.55, 5.73, 8.02], "Ga13": [0.6, 0.94, 1.08], "Ga14": [3.79, 7.86, 2.95], "Ga15": [2.96, 10.73, 3.1], "In16": [4.74, 8.88, 8.29], "In17": [4.04, 1.18, 6.01], "In18": [5.61, 6.95, 5.17], "In19": [6.97, 5.19, 2.85], "In20": [2.23, 6.42, 6.03], "In21": [8.05, 1.34, 9.71], "In22": [6.56, 4.03, 5.97], "In23": [4.73, 2.64, 8.94], "In24": [10.04, 5.07, 8.82], "In25": [2.7, 0.05, 8.93], "In26": [8.59, 1.82, 3.44], "In27": [10.65, 8.45, 7.77], "In28": [0.81, 7.82, 3.64], "In29": [9.82, 7.12, 0.9], "In30": [0.23, 4.5, 3.02], "O31": [0.6, 2.84, 11.37], "O32": [8.21, 6.08, 9.19], "O33": [2.21, 4.14, 2.46], "O34": [0.51, 6.43, 2.05], "O35": [2.48, 11.25, 4.87], "O36": [0.88, 3.6, 8.49], "O37": [1.32, 8.24, 10.39], "O38": [10.33, 5.34, 10.89], "O39": [8.12, 6.76, 2.06], "O40": [5.58, 7.15, 3.04], "O41": [2.74, 2.77, 5.14], "O42": [0.54, 1.57, 6.31], "O43": [2.83, 6.67, 3.99], "O44": [5.39, 4.55, 9.18], "O45": [3.86, 10.44, 7.25], "O46": [8.47, 1.33, 7.61], "O47": [1.84, 1.09, 2.49], "O48": [6.68, 8.7, 5.5], "O49": [3.15, 2.37, 10.46], "O50": [8.86, 3.96, 2.55], "O51": [7.97, 11.05, 4.67], "O52": [1.2, -0.35, -0.07], "O53": [6.78, 8.56, 8.34], "O54": [3.13, 1.77, 7.86], "O55": [9.65, 8.81, 4.06], "O56": [5.58, 0.54, 4.77], "O57": [8.51, 3.34, 10.25], "O58": [6.19, 5.92, 7.02], "O59": [2.16, 9.14, 2.52], "O60": [5.65, 2.38, 6.96], "O61": [4.06, 10.01, 10.06], "O62": [4.07, 7.58, 6.56], "O63": [4.29, 9.35, 4.07], "O64": [10.51, 2.56, 4.36], "O65": [3.48, 7.29, 1.2], "O66": [7.12, 10.67, 10.28], "O67": [7.86, 2.65, 5.19], "O68": [10.95, 5.73, 5.14], "O69": [5.98, 4.92, 0.96], "O70": [9.68, 0.44, 2.34], "O71": [9.35, 9.18, 1.2], "O72": [4.34, 11.2, 1.99], "O73": [1.4, 8.38, 5.66], "O74": [4.21, 7.08, 9.25], "O75": [0.95, 6.62, 7.83], "O76": [9.0, 7.33, 6.73], "O77": [7.11, 1.85, 1.99], "O78": [5.32, 4.84, 4.45], "O79": [6.61, 8.07, 11.09], "O80": [1.01, 10.21, 8.31], "O81": [9.51, 10.02, 7.08], "O82": [9.87, 11.61, 9.85], "O83": [7.02, 9.69, 2.68], "O84": [9.47, 8.56, 9.65], "O85": [2.6, 5.19, 10.42], "O86": [4.55, 2.83, 2.53], "O87": [6.02, 1.85, 10.33], "O88": [9.13, 4.42, 7.02], "O89": [7.72, 5.6, 4.8], "O90": [3.25, 4.88, 7.04], "Zn91": [2.38, 8.95, 0.52], "Zn92": [7.26, 0.97, 6.08], "Zn93": [7.14, 4.77, 10.0], "Zn94": [3.66, 4.05, 3.83], "Zn95": [3.07, 9.4, 5.75], "Zn96": [8.57, 9.28, 5.63], "Zn97": [1.99, 3.18, 6.99], "Zn98": [5.28, 6.62, 10.97], "Zn99": [5.12, -0.26, 0.12], "Zn100": [5.55, 1.21, 2.92], "Zn101": [2.28, 5.76, 1.36], "Zn102": [5.82, 2.95, 1.01], "Zn103": [2.97, 2.49, 1.53], "Zn104": [9.54, 2.65, 6.36], "Zn105": [2.14, 6.77, 9.43], "Cl106": [10.7, 1.76, 8.66]}}, "gap_in_hse06_ev": 2.5, "gap_in_r2scan_ev": 1.34, "levels": [{"charges": "+1/0", "above_valence_edge_in_hse06_ev": 2.11, "below_conduction_edge_in_hse06_ev": 0.4, "above_valence_edge_in_r2scan_ev": 1.02}, {"charges": "0/−1", "above_valence_edge_in_hse06_ev": 1.01, "below_conduction_edge_in_hse06_ev": 1.5, "above_valence_edge_in_r2scan_ev": 0.26}, {"charges": "+1/−1", "above_valence_edge_in_hse06_ev": 1.56, "below_conduction_edge_in_hse06_ev": 0.95, "above_valence_edge_in_r2scan_ev": 0.64}], "vertical_levels": [{"from_charge": "0", "to_charge": "−1", "above_valence_edge_in_hse06_ev": 2.5, "below_conduction_edge_in_hse06_ev": 0.0}], "u_by_charge_in_hse06_ev": {"0": -1.1}, "states_in_hse06": [{"charge": "+1", "unpaired_electrons": 0, "carriers": "on or beside the defect", "lowest_of_the_charges_tried_at_fermi_levels": "below 1.56 eV", "formation_energy_in_hse06_ev": 0.26, "formation_energy_in_r2scan_ev": 0.82, "correction_included_in_hse06_ev": 0.34, "bonds_of_the_added_Cl": "O at 1.69, Ga at 2.53 Å", "new_bonds_between_anions": ["O82–Cl106 at 1.69 Å"], "unpaired_electrons_tried_in_either_method": [0, 2], "starts": {"HSE06": 1, "r²SCAN": 23}, "largest_force_ev_per_angstrom": 0.021, "relaxed_positions_of_atoms_that_moved_over_0.15_angstrom": {"Ga6": [1.79, 3.73, 10.2], "Ga11": [10.23, 0.24, 7.47], "In21": [7.84, 1.35, 9.62], "O31": [0.62, 2.94, 11.52], "O36": [1.02, 3.74, 8.5], "O46": [8.52, 1.14, 7.63], "O57": [8.37, 3.29, 10.33], "O66": [7.0, 10.67, 10.17], "O80": [0.8, 10.37, 8.32], "O81": [9.6, 9.94, 6.82], "O82": [9.67, 11.64, 10.38], "O84": [9.41, 8.67, 9.55], "Zn96": [8.54, 9.12, 5.52], "Cl106": [10.66, 1.68, 9.51]}}, {"charge": "0", "unpaired_electrons": 1, "carriers": "on or beside the defect", "formation_energy_in_hse06_ev": 2.36, "formation_energy_in_r2scan_ev": 1.84, "bonds_of_the_added_Cl": "Ga at 2.45 Å", "atoms_with_most_spin": [{"atom": "O36", "spin": 0.54, "from_the_added_atom_angstrom": 2.2, "bonds": "Ga at 1.92, Zn at 1.96, In at 2.18 Å"}, {"atom": "Cl106", "spin": 0.38}], "other_minima": [{"uncorrected_energy_over_this_in_hse06_ev": 0.12, "unpaired_electrons": 1}], "unpaired_electrons_tried_in_either_method": [1], "starts": {"HSE06": 2, "r²SCAN": 20}, "largest_force_ev_per_angstrom": 0.022, "relaxed_positions_of_atoms_that_moved_over_0.15_angstrom": {"Ga6": [1.76, 3.83, 10.3], "Ga7": [7.82, 9.26, 9.79], "Ga9": [10.54, 9.8, 10.56], "Ga11": [10.06, 0.2, 7.68], "Ga12": [4.58, 5.97, 7.88], "In16": [5.01, 9.27, 8.66], "In21": [7.75, 1.25, 9.6], "In23": [4.61, 2.78, 8.96], "In24": [10.11, 5.23, 8.76], "In25": [2.49, 0.11, 8.94], "O31": [0.6, 2.96, 11.56], "O32": [8.2, 5.91, 9.15], "O36": [1.13, 3.84, 8.49], "O38": [10.35, 5.18, 10.84], "O42": [0.4, 1.37, 6.11], "O44": [5.28, 4.69, 9.12], "O49": [3.08, 2.52, 10.5], "O52": [0.97, -0.25, -0.1], "O57": [8.25, 3.18, 10.41], "O61": [3.78, 10.16, 10.19], "O62": [4.11, 7.41, 6.44], "O66": [6.41, 10.65, 9.66], "O71": [9.37, 9.06, 1.31], "O74": [4.3, 7.3, 9.18], "O76": [9.08, 7.2, 6.78], "O79": [6.71, 8.27, 11.02], "O80": [0.76, 10.31, 8.35], "O81": [9.34, 9.84, 7.17], "O82": [8.98, 10.81, 10.02], "O84": [9.51, 8.28, 9.7], "O85": [2.62, 5.39, 10.49], "O87": [5.86, 1.92, 10.36], "O88": [9.37, 4.37, 7.02], "Zn95": [3.2, 9.27, 5.84], "Zn97": [2.21, 3.3, 6.95], "Zn98": [5.35, 6.77, 10.93], "Zn99": [4.89, -0.12, 0.12], "Zn101": [2.35, 5.86, 1.47], "Zn105": [2.29, 6.94, 9.42], "Cl106": [10.69, 1.85, 9.37]}}, {"charge": "−1", "unpaired_electrons": 0, "lowest_of_the_charges_tried_at_fermi_levels": "above 1.56 eV", "formation_energy_in_hse06_ev": 3.37, "formation_energy_in_r2scan_ev": 2.1, "correction_included_in_hse06_ev": -0.11, "bonds_of_the_added_Cl": "Ga at 2.33, In at 2.85 Å", "unpaired_electrons_tried_in_either_method": [0], "starts": {"HSE06": 1, "r²SCAN": 11}, "largest_force_ev_per_angstrom": 0.009, "relaxed_positions_of_atoms_that_moved_over_0.15_angstrom": {"Ga2": [7.64, 6.92, 7.85], "Ga6": [1.78, 3.8, 10.18], "Ga7": [7.76, 9.23, 9.82], "Ga9": [10.5, 9.78, 10.58], "Ga11": [10.09, 0.23, 7.68], "Ga12": [4.62, 5.95, 7.87], "In16": [4.97, 9.24, 8.6], "In21": [7.79, 1.2, 9.63], "In24": [10.21, 5.17, 8.73], "In25": [2.45, 0.16, 8.98], "In29": [9.81, 6.99, 0.8], "O31": [0.63, 2.94, 11.52], "O32": [8.27, 5.85, 9.13], "O36": [1.28, 4.03, 8.43], "O38": [10.37, 5.16, 10.83], "O42": [0.39, 1.35, 6.06], "O44": [5.32, 4.65, 9.08], "O52": [0.97, -0.31, -0.05], "O53": [6.87, 8.44, 8.34], "O57": [8.23, 3.16, 10.48], "O61": [3.75, 10.13, 10.14], "O62": [4.15, 7.47, 6.45], "O66": [6.35, 10.62, 9.57], "O71": [9.5, 9.0, 1.39], "O74": [4.31, 7.25, 9.18], "O75": [1.11, 6.69, 7.82], "O76": [9.1, 7.22, 6.77], "O79": [6.66, 8.27, 11.06], "O80": [0.75, 10.28, 8.39], "O81": [9.32, 9.85, 7.26], "O82": [8.83, 10.7, 10.28], "O84": [9.49, 8.26, 9.73], "O85": [2.67, 5.34, 10.54], "O88": [9.37, 4.38, 6.99], "O90": [3.44, 4.94, 6.85], "Zn95": [3.2, 9.29, 5.8], "Zn97": [2.23, 3.36, 6.96], "Zn98": [5.34, 6.75, 10.94], "Zn99": [4.87, -0.16, 0.06], "Zn101": [2.35, 5.86, 1.49], "Zn105": [2.3, 6.86, 9.43], "Cl106": [10.59, 1.69, 9.41]}}]}